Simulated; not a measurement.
{"formula": "LaRh2SnGe", "space_group": "P4/nmm", "property": "surface energy and work function", "of": {"face": "(0 0 1)", "terminations": ["half a plane of La, with Ge at 1.27 Å beneath it as cut", "half a plane of La, with Rh at 1.17 Å beneath it as cut"]}, "method": {"name": "r²SCAN on a slab", "program": "dft", "known_error": "In our r²SCAN tests, work functions were 0.2 eV too low on average and up to 0.7 (37 faces of 16 crystals), and five elements' mean surface energies within 21% of measurement; compounds' are untested."}, "notes": ["The surface stress is rough: in our test on one face of a metal, it went from 0.8 to 1.9 N/m with the mesh and the thickness.", "The cut leaves half of one plane on each side, and a face that ends in a whole plane can have very different values.", "The cut breaks 21.2 La–Rh (3.29 to 3.34 Å), 10.6 La–Ge (3.32 Å), 10.6 La–Sn (3.51 Å) and 5.3 Rh–Ge (2.44 Å) bonds per nm², for the two new faces together.", "The slab's two sides differ, so its energy and stress are their means, and any pair of numbers is in the order of the terminations.", "The slab is bare and stoichiometric. A learned potential (PET-OMat) chose its cut and starting positions, from which r²SCAN relaxed it, with its middle held. A reconstruction may have been missed, and no other thickness was tried.", "The values leave out spin–orbit coupling."], "structure": {"origin_choice": 2, "cell": {"a": 4.346, "c": 10.586}, "sites": [["La", "2c", 0.25, 0.25, 0.2391], ["Rh", "2a", 0.75, 0.25, 0], ["Rh", "2c", 0.25, 0.25, 0.6502], ["Sn", "2b", 0.75, 0.25, 0.5], ["Ge", "2c", 0.25, 0.25, 0.8804]], "relaxed_in": "r²SCAN", "starting_structure": "a guess, made by putting other elements into another crystal's structure, and relaxing or resizing it with learned potentials", "slab": {"atoms": 20, "thickness_A": 10.6, "surface_cell": {"a": 4.35, "b": 8.69, "gamma": 90.0}}}, "values": {"mean_surface_energy_J_per_m2": 1.48, "work_function_eV": [2.51, 2.62], "mean_tensile_surface_stress_averaged_over_directions_N_per_m": 1.1, "outer_atoms_move_out_from_slab_middle_A": [{"La": -0.43}, {"La": -0.3}]}, "ground_state": {"method": "r²SCAN", "program": "dft", "energy_above_hull_meV_per_atom": 0, "magnetic_order": "none"}, "notes_on_the_results": {"notes": ["Another cut of this face gives 1.57 J/m², as the mean of its two sides."]}, "run_times": {"this_property": ["The learned potential PET-OMat, first guess at the structure, which DFT may not use (10 atoms): 7 s on 4 vCPUs (AMD EPYC).", "The learned potential PET-OMat, screening and relaxations of candidate slabs, 3 runs (at most 112 atoms): from 23 s (1 face) to 3.5 min (13 faces) on 16 vCPUs, summing to 5.0 min.", "r²SCAN relaxation in a fixed cell, 4 runs (cell with vacuum): from 12 s (10 atoms, 81 k-points, 5 steps) to 75 s (30 atoms, 36 k-points, 5 steps) on 16 vCPUs (Intel Xeon), summing to 3.7 min.", "r²SCAN single point, 7 runs: from 16 s (10 atoms, 1,183 k-points) to 1.8 min (20 atoms, 637 k-points) on 16 vCPUs (Intel Xeon), summing to 6.4 min.", "r²SCAN single point (10 atoms, 169 k-points, cell with vacuum): 41 s on 4 vCPUs (Intel Xeon).", "Together these used 4.1 vCPU-hours.", "These runs were for 4 cuts of its faces together."]}}